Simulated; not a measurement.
{"formula": "AgTe2Se4", "space_group": "P-1", "property": "surface energy and work function", "of": {"face": "(0 1 0)", "termination": "half a plane of Ag, with Se at 1.45 Å beneath it as cut"}, "method": {"name": "r²SCAN+rVV10 on a slab", "program": "dft", "known_error": "In our r²SCAN tests, work functions were 0.2 eV too low on average and up to 0.7 (37 faces of 16 crystals), and five elements' mean surface energies within 21% of measurement; compounds' are untested."}, "notes": ["The surface stress is rough: in our test on one face of a metal, it went from 0.8 to 1.9 N/m with the mesh and the thickness.", "The cut leaves half of one plane on each side, and a face that ends in a whole plane can have very different values.", "The cut breaks 10.3 Ag–Se (2.64 to 2.90 Å) bonds per nm², for the two new faces together.", "The slab is bare and stoichiometric. A learned potential (PET-OMat) chose its cut and starting positions, from which r²SCAN+rVV10 relaxed it. A reconstruction may have been missed, and no other thickness was tried.", "The values leave out spin–orbit coupling."], "caution": "Some of these results are doubtful; see the notes after them.", "values": {"surface_energy_J_per_m2": 0.29, "work_function_eV": null, "tensile_surface_stress_averaged_over_directions_N_per_m": -0.4, "outer_atoms_move_out_from_slab_middle_A": {"Ag": -0.99}}, "structure": {"cell": {"a": 4.094, "b": 6.833, "c": 7.122, "alpha": 71.03, "beta": 84.17, "gamma": 88.77}, "sites": [["Ag", "1a", 0, 0, 0], ["Te", "1e", 0.5, 0.5, 0], ["Te", "1g", 0, 0.5, 0.5], ["Se", "2i", 0.0303, 0.7393, 0.7496], ["Se", "2i", 0.4412, 0.7758, 0.2198]], "relaxed_in": "r²SCAN+rVV10", "starting_structure": "a calculated one from the Alexandria database", "slab": {"atoms": 28, "thickness_A": 12.9, "surface_cell": {"a": 7.12, "b": 8.19, "gamma": 84.2}}}, "ground_state": {"method": "r²SCAN+rVV10", "program": "dft", "energy_above_hull_meV_per_atom": 65, "magnetic_order": "none"}, "notes_on_the_results": {"notes": ["The crystal has next to no gap, but the slab has one of 0.25 eV, and its Fermi level is taken at the middle of that. So its levels are unreliable, and aren't given as values.", "Relaxing forms new Ag–Te bonds of 2.94 Å.", "It moves Ag atoms by up to 1.2 Å, so the values are of a face that has rearranged, and may no longer end as it was cut.", "The atoms of so soft a crystal can stay where the learned potential left them, with forces under the limit, so the outer atoms' moves are unsure.", "Another cut of this face gives 0.26 J/m²."]}, "run_times": {"this_property": ["The learned potential PET-OMat, first guess at the structure, which DFT may not use (7 atoms): 14 s on 4 vCPUs (AMD EPYC).", "The learned potential PET-OMat, screening and relaxations of candidate slabs, 3 runs (at most 112 atoms): from 44 s (1 face) to 7.6 min (16 faces) on 16 vCPUs (AMD EPYC), summing to 10 min.", "r²SCAN+rVV10 relaxation in a fixed cell, 4 runs (cell with vacuum): from 90 s (28 atoms, 25 k-points, 16 steps) to 4.5 min (56 atoms, 15 k-points, 17 steps) on 16 vCPUs (AMD EPYC), summing to 9.7 min.", "r²SCAN+rVV10 single point, 8 runs: from 37 s (28 atoms, 49 k-points, cell with vacuum) to 77 s (56 atoms, 28 k-points, cell with vacuum) on 16 vCPUs (AMD EPYC), summing to 6.8 min.", "r²SCAN+rVV10 single point with band energies (28 atoms, 56 k-points, bands at 20 k-points, cell with vacuum): 54 s on 16 vCPUs (AMD EPYC).", "Together these used 7.3 vCPU-hours.", "These runs were for 4 cuts of its faces together."]}}